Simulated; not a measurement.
{"subject": "InAs with Bi on 6.25% of the As sites (1.1×10²¹ cm⁻³)", "series": ["Dopants on 6.25% of the As sites of InAs (1.1×10²¹ cm⁻³)", "Bi on As in InAs"], "host": {"name": "InAs", "space_group": "F-43m", "conventional_vectors_ang": {"a": [6.082, 0.0, 0.0], "b": [0.0, 6.082, 0.0], "c": [0.0, 0.0, 6.082]}, "about": "Its lattice was relaxed beforehand in our DFT code, with r²SCAN+rVV10.", "conduction_edge_at": "Γ", "valence_edge_at": "Γ"}, "cell": {"about": "One neutral dopant in a periodic cell with the undoped lattice, so the dopants form an ordered array, all of them substitutional, with no pairs, clusters or compensating defects. It doesn't show whether so much can be dissolved, or how much of it would be active in a real sample. In particular, one neutral dopant can't form a negative DX centre by taking another's electron.", "formula": "In16As15Bi", "nearest_dopants_apart_ang": 10.5, "vectors_ang": [[-6.082, 6.082, 6.082], [6.082, -6.082, 6.082], [6.082, 6.082, -6.082]]}, "structure": {"method": "r²SCAN in VASP 6.6.1 (our patched build), on a k-mesh of 3×3×3, through Γ, with our own optimiser. PBEsol first relaxed 6 starts with no symmetry in a cell of 64 atoms: the dopant on its site, with its neighbours moved out or in, with a bond broken in either of two ways, and shaken. r²SCAN then relaxed the lowest few there, each with the symmetry that it nearly had, and the best once more with no symmetry and a bond stretched. The lowest, and up to three others that might be lower at this concentration, were then relaxed in this cell. A form with less symmetry is taken only if it's lower by about 0.03 eV. In r²SCAN, a dopant whose valence differs from the replaced atom's began with a moment, and unless one is given lost it, or was lower without it. A hybrid's own relaxation, which wasn't run, might trap a carrier that this leaves free.", "site": "As site, beside 4 In", "point_group": "-43m", "keeps_the_site's_symmetry": true, "dopant's_move_ang": 0.0, "bonds_ang": ["In 2.817", "In 2.817", "In 2.817", "In 2.817"], "the_replaced_atom's_bonds_ang": ["In 2.634", "In 2.634", "In 2.634", "In 2.634"], "atoms_near_the_dopant_ang": ["Bi 0.000 0.000 0.000", "In -1.626 1.626 1.626", "In -1.626 -1.626 -1.626", "In 1.626 -1.626 1.626", "In 1.626 1.626 -1.626"]}, "lattice_strain": {"method": "r²SCAN in VASP 6.6.1 (our patched build): the doped cell's stress, less the undoped cell's and corrected for the plane waves' cutoff and the forces left on its atoms, over the host's stiffness. This is the strain that would free the cell, to first order, averaged over the dopant's orientations. It includes the free carriers' own effect. The bands below are at the undoped lattice, and the gap's further change is the undoped host's under this strain, in r²SCAN.", "known_error": "Against measured lattices, for 17 dopants in Si, Ge, diamond, GaAs, GaSb and two oxides, the median error in the strain over the dopants' density was 0.25 Å³, or 9%, with every sign right, which passed our check. In those oxides, Nb's in SrTiO₃ was 1% too large, and Sn's in In₂O₃ 37% too small. It has no layered host.", "mean_linear_strain_percent": 0.629, "linear_strain_over_the_dopants'_density_ang3": 5.66, "gap's_further_change_eV": -0.104}, "bands": {"method": "Each method is a self-consistent run in VASP 6.6.1 (our patched build) on the structure above, with a Gaussian smearing of 0.08 eV and no spin–orbit coupling. Our own script unfolds its orbitals by projecting them on the host's Bloch states. A doped cell's band edge is where most of the weight of the host's edge state has gone, so the dopant's own states may lie in the gap beyond it. Where the dopant splits degenerate states, an edge or valley is the mean of those that fold onto one k-point of the cell. Changes are from the same cell with no dopant, and an edge's own shift is against the mean potential at the cores of the host's atoms beyond the dopant's neighbours. A share on an atom is that of the weight within all the atoms' spheres. Carriers count as free where over half of their orbital (or 35%, if that gives a whole number of them) lies on the host's few states nearest the edge, or nearly all on its nearest dozen, and the edge itself holds some. Two filled orbitals that share one such state evenly count as one. The plane waves reach 330 eV, with the PAW files As_GW, Bi_d_GW and In_d_GW. The array folds host states near the conduction edge onto each other, and the dopant's self-consistent potential mixes them. The scattering potential is the root-mean-square matrix element between those that first become nearly level, about 1.19 eV from the edge and 1.03 Å⁻¹ apart, times the cell's volume. Where a second band is nearly level at the same wavevector, the mean includes the element with it too, which may be zero by symmetry. In the Born approximation the rate of scattering between them goes as its square. It isn't a mobility, and says nothing of scattering between other states. It's left out where the dopant mixes them strongly with further levels. Levels are from the doped cell's valence edge, and their ranges are over the k-points that were run. The dopant's own are the states with over a quarter of their weight on it, within the energies that were looked at.", "known_error": "For 11 isovalent dopants in tetrahedral hosts and In₂O₃, HSE06's change of gap, with the lattice free, always had the measured sign, and a median error of 0.02 eV, or 18% (15 to 34% in the meta-GGAs). It missed our check on the differences between one host's dopants. In our tests on F in ZnO and Al in Si, a cutoff of 620 eV with finer grids moved the meta-GGAs' change of gap, Fermi level and mass by at most 1%. For Al in 54 atoms of Si, a finer k-mesh moved HSE06's by 3%, 1% and under 1%. The array's shape matters. For 147 dopants in two shapes of cell, scaled to one concentration, r²SCAN's change of gap differed by a median of 0.012 eV (28% of it), and for one in ten by over 0.04 eV, or more than its own size. ", "HSE06, a screened hybrid": {"k_mesh": "2×2×2, shifted off Γ", "spin": "It was run without spin.", "outcome": "It gives no free carriers.", "undoped_gap_eV": 0.377, "gap_change_eV": -0.075, "conduction_edge": {"shift_eV": 0.048, "weight_kept_percent": 98, "on_the_dopant_percent": 2.6}, "valence_edge": {"shift_eV": 0.123, "weight_kept_percent": 93, "on_the_dopant_percent": 11.0}, "gap_between_the_cell's_filled_and_empty_bands_at_the_k_points_run_eV": 0.302, "conduction_band_at_the_level_that_one_electron_for_each_dopant_would_reach": {"slope_over_the_undoped_band's": 1.01, "at_each_pair_of_k_points": [1.02, 1.0, 1.0, 1.01], "with_only_the_seven_nearest_put_down_to_the_array": 1.0, "with_the_array's_own_slowing": 0.99, "weight_kept_percent": 95, "on_the_dopant_percent": 2.3, "mostly_in_its_shell": "p", "on_the_replaced_atom_when_undoped_percent": 3.0}, "scattering_potential_for_electrons_eV_ang3": 27.0}, "r²SCAN, a meta-GGA": {"k_mesh": "6×6×6, shifted off Γ", "spin": "It was run without spin.", "outcome": "It gives no free carriers.", "gap_change_eV": -0.069, "conduction_edge": {"shift_eV": 0.047, "weight_kept_percent": 98, "on_the_dopant_percent": 2.2}, "valence_edge": {"shift_eV": 0.116, "weight_kept_percent": 93, "on_the_dopant_percent": 11.0}, "conduction_band_at_the_level_that_one_electron_for_each_dopant_would_reach": {"slope_over_the_undoped_band's": 1.0, "at_each_pair_of_k_points": [1.02, 1.0, 1.0, 1.0], "with_only_the_seven_nearest_put_down_to_the_array": 1.0, "with_the_array's_own_slowing": 0.98, "weight_kept_percent": 95, "on_the_dopant_percent": 2.2, "mostly_in_its_shell": "p", "on_the_replaced_atom_when_undoped_percent": 2.8}, "scattering_potential_for_electrons_eV_ang3": 27.0}, "TASK, a meta-GGA made for band gaps": {"k_mesh": "6×6×6, shifted off Γ", "spin": "It was run without spin.", "outcome": "It gives no free carriers.", "gap_change_eV": -0.094, "conduction_edge": {"shift_eV": 0.038, "weight_kept_percent": 98, "on_the_dopant_percent": 2.6}, "valence_edge": {"shift_eV": 0.133, "weight_kept_percent": 93, "on_the_dopant_percent": 12.0}, "conduction_band_at_the_level_that_one_electron_for_each_dopant_would_reach": {"slope_over_the_undoped_band's": 1.01, "at_each_pair_of_k_points": [1.03, 1.0, 1.0, 1.0], "with_only_the_seven_nearest_put_down_to_the_array": 1.0, "with_the_array's_own_slowing": 0.99, "weight_kept_percent": 96, "on_the_dopant_percent": 2.5, "mostly_in_its_shell": "p", "on_the_replaced_atom_when_undoped_percent": 3.1}, "scattering_potential_for_electrons_eV_ang3": 23.0, "dopant's_own_levels": [{"shell": "p", "lies": "in the valence band", "mean_eV": -0.94, "range_eV": [-1.18, -0.8], "filled_percent": 100, "on_the_dopant_percent": 28}], "energies_looked_at_eV": [-1.2, 4.1]}, "LAK, a meta-GGA made for gaps and bonding": {"k_mesh": "6×6×6, shifted off Γ", "spin": "It was run without spin.", "outcome": "It gives no free carriers.", "gap_change_eV": -0.103, "conduction_edge": {"shift_eV": 0.036, "weight_kept_percent": 98, "on_the_dopant_percent": 2.5}, "valence_edge": {"shift_eV": 0.138, "weight_kept_percent": 91, "on_the_dopant_percent": 12.0, "split_between": [{"shift_eV": -0.719, "weight_percent": 7}, {"shift_eV": 0.138, "weight_percent": 91}]}, "conduction_band_at_the_level_that_one_electron_for_each_dopant_would_reach": {"slope_over_the_undoped_band's": 1.0, "at_each_pair_of_k_points": [1.02, 1.0, 1.0, 1.0], "with_only_the_seven_nearest_put_down_to_the_array": 1.0, "with_the_array's_own_slowing": 0.98, "weight_kept_percent": 95, "on_the_dopant_percent": 2.2, "mostly_in_its_shell": "s", "on_the_replaced_atom_when_undoped_percent": 2.9}, "scattering_potential_for_electrons_eV_ang3": 21.0}}, "run_times": ["PBEsol relaxation of a doped cell in VASP, 6 runs (64 atoms): 251 to 522 s each on 8 vCPUs (AMD EPYC).", "r²SCAN relaxation of a doped cell in VASP (64 atoms): 629 s on 16 vCPUs (AMD EPYC).", "r²SCAN relaxation of a doped cell in VASP, 2 runs (64 atoms): 2,518 to 2,521 s each on 32 vCPUs (AMD EPYC).", "r²SCAN relaxation of a doped cell in VASP (32 atoms): 471 s on 8 vCPUs (AMD EPYC).", "r²SCAN stress of the doped cell in VASP (32 atoms): 1,043 s on 16 vCPUs (AMD EPYC).", "r²SCAN stress of the undoped cell in VASP (32 atoms): 982 s on 16 vCPUs (AMD EPYC).", "r²SCAN bands of the doped cell in VASP (32 atoms): 747 s on 16 vCPUs (AMD EPYC).", "r²SCAN bands of the undoped cell in VASP (32 atoms): 866 s on 16 vCPUs (AMD EPYC).", "TASK bands of the doped cell in VASP (32 atoms): 666 s on 16 vCPUs (Intel Xeon).", "TASK bands of the undoped cell in VASP (32 atoms): 828 s on 16 vCPUs (AMD EPYC).", "LAK bands of the doped cell in VASP (32 atoms): 555 s on 16 vCPUs (AMD EPYC).", "LAK bands of the undoped cell in VASP (32 atoms): 733 s on 16 vCPUs (AMD EPYC).", "HSE06 bands of the doped cell in VASP (32 atoms): 1,710 s on 32 vCPUs (AMD EPYC).", "HSE06 bands of the undoped cell in VASP (32 atoms): 1,824 s on 32 vCPUs (AMD EPYC)."]}